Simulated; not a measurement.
{"formula": "CaPt4Ge12", "space_group": "Im-3", "property": "plasma frequency and Fermi velocity", "method": {"name": "r²SCAN", "program": "The DFT code and BoltzTraP2 26.3.1", "known_error": "In our tests on 28 metals, its plasma frequencies missed the measured ones by 13% in the median and were mostly too high, most of all in the magnets Fe and FeSn, at 1.7 and 2.6 times the measured."}, "notes": ["BoltzTraP2 interpolated the bands from 647 irreducible k-points. The sums over the Fermi surface are at 300 K, without spin–orbit coupling. The plasma frequency is Drude's, unscreened. All electrons are taken to have one mean free path λ, which isn't calculated. Correlations that make electrons heavier are left out."], "values": {"plasma_frequency_eV": 3.49, "rms_fermi_velocity_1e5_m_per_s": 4.3, "resistivity_times_mean_free_path_1e-16_ohm_m2": 19.3}, "structure": {"cell": {"a": 8.658}, "sites": [["Ca", "2a", 0, 0, 0], ["Pt", "8c", 0.25, 0.25, 0.25], ["Ge", "24g", 0, 0.1493, 0.3535]], "relaxed_in": "r²SCAN", "starting_structure": "a calculated one from the Alexandria database"}, "ground_state": {"method": "r²SCAN", "program": "dft", "energy_above_hull_meV_per_atom": 45, "magnetic_order": "none"}, "notes_on_the_results": {"notes": ["On their own k-mesh, these sums have 0.48 states per eV and atom at the Fermi level."]}, "run_times": {"this_property": ["r²SCAN single point with band energies, 9 runs (17 atoms, 6×6×6 k-mesh): from 7 s (bands at 23 k-points) to 39 s (bands at 647 k-points) on 16 vCPUs, summing to 4.0 min.", "BoltzTraP2, band interpolation and Boltzmann transport, 5 runs (17 atoms, 7 bands): from 3 s (23 irreducible k-points) to 8 s (647 irreducible k-points) on 4 vCPUs (Intel Xeon), summing to 24 s.", "Together these used 65 vCPU-minutes."]}}